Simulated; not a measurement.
{"formula": "Ag2In2Ga", "space_group": "C2/m", "property": "electric field gradients and quadrupole couplings", "method": {"name": "r²SCAN", "program": "dft", "known_error": "In our tests on 74 crystals, 83 quadrupole couplings of various elements lay typically 10% from the measured ones, and within 25% four times in five, though small ones can be far off."}, "notes": ["The gradients are for atoms at rest. Vzz is the tensor's principal value of largest size. A coupling is the size of eQVzz/h, for the isotope's tabulated quadrupole moment Q (Stone, IAEA, INDC(NDS)-0833, 2021).", "Spin–orbit coupling is left out, which can move the gradients at and beside In. In our tests it moved some heavy elements' by next to nothing, and Bi's in Bi₂Se₃ by over half."], "caution": "Some of these results are doubtful; see the notes after them.", "values": {"sites": {"Ag": {"Vzz_1e21_V_per_m2": 6.54, "asymmetry": 0.76}, "In": {"Vzz_1e21_V_per_m2": -6.97, "asymmetry": 0.82, "isotope": "115In", "quadrupole_coupling_size_MHz": 130, "highest_NQR_line_MHz": 20.5}, "Ga": {"Vzz_1e21_V_per_m2": -8.01, "asymmetry": 0.79, "Vzz_axis": "along c", "isotope": "69Ga", "quadrupole_coupling_size_MHz": 33.1, "highest_NQR_line_MHz": 18.2}}}, "structure": {"cell": {"a": 9.044, "b": 5.504, "c": 4.491, "beta": 107.59}, "sites": [["Ag", "4g", 0, 0.2543, 0], ["In", "4i", 0.3086, 0, 0.3441], ["Ga", "2c", 0, 0, 0.5]], "relaxed_in": "r²SCAN", "starting_structure": "a calculated one from the Alexandria database"}, "ground_state": {"method": "r²SCAN", "program": "dft", "energy_above_hull_meV_per_atom": 103, "magnetic_order": "none"}, "notes_on_the_results": {"notes": ["By Löwdin's projections, Ga's p orbital along the axis of Vzz holds 0.91 electrons, and the two across it 0.67 each on average. These counts move charge from anions to cations, so they compare only between sites with like neighbours, and to about 0.03 electron. In our tests such counts followed large changes of a gradient, but not always those of about 10%.", "At Ag and In, a coarser mesh of k-points may change the gradient by up to a quarter, or by 0.04 × 10²¹ V/m² where it is small.", "Where the asymmetry is near 1, Vzz's sign and axis say little."]}, "run_times": {"this_property": ["r²SCAN single point with electric field gradients, 2 runs (5 atoms): 14 s (1,728 k-points) and 17 s (3,840 k-points) on 16 vCPUs.", "r²SCAN single point (5 atoms, 900 k-points): 42 s on 4 vCPUs (Intel Xeon).", "Together these used 11 vCPU-minutes."]}}